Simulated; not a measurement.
{"material": "amorphous SiO₂/largely crystalline HfO₂ with an oxide layer of 75% P and 25% Ti", "family": "dipole layers between amorphous silica and largely crystalline hafnia", "design": {"dopant": "P", "codopant": "Ti", "share": 25}, "added_cations_1e14_per_cm2": {"P": 5.44, "Ti": 1.81}, "method": "Learned potentials made this structure. NEP89 quenched the two films, and PET-MAD relaxed them, and then, with every mass set to 25 u, melted the middle of the stack at 5000 K, held it at 3200 K for 4.5 ps, cooled it to 1400 K in 9 ps and then to 100 K, and relaxed it. r²SCAN at 500 eV (PAW, Γ point, dipole correction) then relaxed it for up to 12 steps, towards 0.12 eV/Å. Atoms tagged 0 stayed where the potentials put them, and those tagged 2 moved as one body. The undoped stacks' and crystalline oxides' values were calculated beforehand in the DFT code, with the same PAW files. A threshold shift is the vacuum step of a blank, which is the same stack with a layer of HfO₂, less this stack's. Each film's order is measured by the strongest Bragg peak of its outermost 12 cations, which is 1 in a perfect crystal. With only that many atoms, even a glass has a sizeable peak by chance. They are mostly atoms that are held during the melt, so either film can be less ordered nearer the layer. A cell counts only if a chain of bonds to oxygen joins the silica to the hafnia. By our own rule, a bond is within 1.25 times the sum of two covalent radii, or 3.1 Å for Ag, Cd, Hg, Tl, Pb, Bi and Po. This test wasn't applied to the blank's cells, or to those of the check against measurements. In trials with P alone, no chain of bonds joined the silica to the hafnia in 3 of 16 cells. The shift of such a cell is that of two separate faces with the oxide between them, and not of a bonded gate stack.", "check_against_measurements": "This method missed its check: for six elements, differences between mean shifts were 0.32 V off, where 0.25 was allowed and predicting no change gives 0.44. That supports a large change's direction, and not its size. The other quantities are unchecked. No measured shift was compared for P. Measured with Ti alone, in other stacks: about +0.25 V for 1 nm of its oxide (Maeng et al., Applied Physics Letters 96, 082905, 2010).", "limits": "There is no silicon channel, gate metal or fixed charge, and the layer was put at the interface by hand. The potentials have no explicit long-range electrostatics. PET-MAD's energies favour large dipoles more than r²SCAN's do, so it probably exaggerates differences between layers. The slab's free faces can set its gap. The melt's height is fixed by an assumed volume for each oxide, which the added thickness mostly repeats.", "zero_of_the_shifts": "The blank only adds HfO₂ to HfO₂, which should shift nothing, yet its vacuum step lies 0.26 ± 0.05 V from that of the stack with no layer, for an unknown cause. So the zero of these shifts is unsure by about that much, and those from the blank were mostly more negative than the measured ones.", "threshold_shift_of_all_cells_V": {"mean": -0.419, "standard_error": 0.09, "cells": 112, "mean_from_the_stack_with_no_layer": -0.178}, "r2SCAN": {"vacuum_step_hafnia_less_silica_eV": -2.251, "slab_gap_eV": 3.346, "highest_filled_state_shares": {"O": 0.95, "Si": 0.0, "Hf": 0.05, "Ti": 0.0, "P": 0.0}, "lowest_empty_state_shares": {"O": 0.2, "Si": 0.0, "Hf": 0.01, "Ti": 0.77, "P": 0.02}, "threshold_shift_V": 1.283, "largest_force_left_eV_per_angstrom": 0.472, "dopants": {"P": {"effective_coordination_number": 3.85, "oxygen_bond_angstrom": 1.54, "share_of_its_oxygens_on_Si": 0.0, "share_of_its_oxygens_on_Hf": 0.55}, "Ti": {"effective_coordination_number": 3.81, "oxygen_bond_angstrom": 1.809, "share_of_its_oxygens_on_Si": 0.29, "share_of_its_oxygens_on_Hf": 0.14}}, "strongest_Bragg_peak_of_the_outermost": {"Hf": 1.0, "Si": 0.53}, "fewest_bonds_to_cut_to_part_the_films": 2, "Si_O_Si_bridges": 47, "oxygens_on_one_Si": 2, "O_O_bonds": 0}, "structure_from_the_learned_potentials": {"cell_angstrom": [10.5, 10.5, 30.0], "elements": "O O O Si O O Si O O Si Si Si O O Si Si O Si O Si O Si Si Si O O Si O Si O O O Si Si O O Si O O Si O O Si O O O O O O O O O O Si O Si Si O O Si O O O O O O O O Si O O O O Hf Hf O O O O O O O O Hf Hf O O Hf O O O Hf O O O O Hf Hf O O O O Hf O Hf O O O Hf O Hf Hf O O O O O Hf Hf Hf O O O Hf Hf O O Hf O Hf O O O Hf O Hf O O O O Hf O Hf O O O O O O O Ti O O P P P O O P O O O O Ti P O P O O O O", "tags": "011011110011110001000010000011011101011110111101000011001110011110001010212112212221211212111111112222111222212212111221122122111222221121122211111111111111111111111111111", "positions_angstrom": [[9.99, 1.163, 5.298], [6.731, 1.319, 10.527], [4.095, 6.971, 13.534], [6.334, 0.602, 7.088], [10.176, 8.217, 9.252], [8.019, 5.324, 12.308], [8.328, 3.864, 11.725], [0.54, 9.407, 11.296], [8.33, 4.993, 7.79], [7.31, 4.896, 9.054], [0.147, 1.614, 9.125], [4.252, 8.442, 9.798], [8.361, 9.671, 10.557], [0.888, 2.567, 10.175], [10.016, 8.405, 7.678], [2.273, 7.023, 6.908], [2.165, 5.665, 6.01], [7.692, 6.649, 11.467], [5.89, 4.426, 8.374], [10.462, 2.546, 6.087], [2.137, 4.033, 8.079], [7.879, 7.685, 5.864], [3.783, 4.024, 11.445], [8.198, 4.75, 6.174], [9.816, 9.944, 7.178], [5.176, 10.099, 6.536], [4.969, 8.501, 6.758], [7.59, 0.715, 6.069], [6.061, 2.018, 11.784], [7.244, 6.284, 9.919], [8.616, 7.689, 7.302], [4.723, 2.751, 11.237], [0.86, 3.812, 11.183], [9.673, 8.736, 10.697], [2.608, 6.528, 8.433], [7.954, 3.849, 10.126], [9.007, 10.452, 5.852], [2.264, 3.805, 12.049], [3.587, 4.691, 10.007], [7.814, 0.46, 9.768], [2.808, 0.378, 11.302], [3.49, 7.952, 6.313], [4.883, 6.619, 12.155], [9.059, 7.513, 11.554], [9.127, 1.353, 9.562], [5.338, 0.864, 12.66], [8.546, 9.016, 5.101], [9.941, 3.682, 11.968], [6.987, 0.029, 8.453], [0.841, 7.789, 6.957], [8.214, 6.169, 5.331], [1.482, 3.083, 5.726], [4.221, 7.142, 10.775], [4.224, 10.404, 11.967], [6.249, 7.796, 6.02], [5.566, 3.624, 6.975], [2.289, 5.159, 9.213], [6.378, 7.258, 12.197], [1.093, 0.307, 9.161], [2.477, 4.132, 6.494], [10.492, 2.224, 7.67], [7.241, 2.897, 12.457], [4.953, 9.584, 10.742], [2.7, 8.904, 9.622], [4.771, 5.017, 12.253], [5.664, 2.043, 7.288], [4.088, 3.887, 6.347], [4.992, 8.235, 8.346], [1.785, 10.007, 10.385], [6.736, 4.058, 5.927], [1.002, 5.153, 10.224], [9.41, 3.754, 5.744], [3.612, 0.41, 22.885], [8.965, 0.54, 20.818], [2.199, 5.667, 23.37], [2.215, 2.636, 21.052], [0.307, 7.227, 19.933], [8.82, 2.168, 24.85], [8.822, 9.164, 24.851], [1.93, 5.412, 21.184], [1.084, 0.417, 23.085], [6.335, 3.918, 23.085], [0.762, 9.168, 24.897], [6.46, 9.03, 19.426], [10.116, 0.416, 24.477], [7.539, 5.444, 18.039], [8.429, 2.858, 18.414], [2.2, 9.167, 23.371], [7.992, 7.293, 16.367], [8.821, 5.668, 24.852], [0.988, 3.972, 19.149], [0.422, 3.947, 21.089], [10.336, 9.662, 20.742], [5.473, 7.228, 19.227], [4.769, 5.648, 21.464], [4.405, 4.341, 16.629], [4.016, 7.318, 20.78], [7.711, 3.976, 20.121], [8.864, 7.411, 22.893], [3.57, 9.165, 24.843], [8.864, 0.412, 22.894], [0.762, 2.168, 24.898], [1.504, 5.886, 18.82], [2.604, 9.046, 21.303], [5.295, 5.502, 18.143], [6.336, 0.419, 23.085], [3.611, 3.914, 22.887], [1.083, 3.917, 23.082], [4.864, 7.417, 24.472], [10.311, 10.174, 15.326], [7.452, 9.168, 23.378], [2.198, 2.168, 23.37], [7.811, 9.113, 21.049], [6.01, 2.167, 24.898], [0.934, 9.172, 17.727], [5.14, 8.973, 21.048], [9.514, 5.088, 20.306], [4.863, 0.416, 24.471], [10.116, 3.916, 24.476], [1.376, 9.006, 19.712], [5.495, 0.182, 19.264], [1.085, 7.416, 23.084], [6.337, 7.418, 23.087], [4.037, 3.96, 20.798], [4.864, 3.917, 24.471], [6.01, 5.666, 24.899], [7.51, 5.809, 21.238], [1.521, 2.001, 19.128], [5.846, 4.09, 19.488], [7.45, 2.168, 23.377], [3.569, 2.165, 24.841], [3.571, 5.668, 24.842], [0.764, 5.666, 24.897], [10.116, 7.416, 24.476], [10.33, 2.022, 20.553], [8.988, 7.18, 20.791], [3.613, 7.413, 22.886], [4.772, 2.138, 21.052], [7.718, 2.261, 21.197], [8.861, 3.915, 22.894], [7.451, 5.668, 23.379], [6.01, 9.169, 24.898], [4.17, 0.312, 20.727], [3.528, 5.143, 19.105], [9.972, 6.205, 17.564], [10.494, 1.431, 17.94], [2.709, 7.516, 19.163], [6.521, 9.048, 17.344], [2.185, 0.84, 16.117], [8.627, 1.296, 16.39], [4.224, 8.397, 14.546], [8.301, 7.638, 18.86], [2.839, 2.788, 17.792], [1.804, 1.862, 14.998], [6.514, 7.97, 16.298], [8.536, 6.578, 17.714], [3.832, 9.524, 13.272], [5.516, 6.835, 16.527], [8.962, 1.531, 17.917], [0.235, 2.152, 15.266], [2.506, 3.231, 15.378], [2.756, 8.52, 15.622], [6.15, 8.562, 14.943], [1.427, 9.631, 16.153], [2.955, 3.914, 16.754], [2.087, 1.431, 13.642], [9.582, 1.021, 15.087], [2.017, 5.103, 16.934], [8.8, 1.144, 13.878], [8.393, 0.388, 18.79], [2.543, 0.314, 19.437]]}, "structure_after_r2SCAN": {"cell_angstrom": [10.5, 10.5, 30.0], "elements": "O O O Si O O Si O O Si Si Si O O Si Si O Si O Si O Si Si Si O O Si O Si O O O Si Si O O Si O O Si O O Si O O O O O O O O O O Si O Si Si O O Si O O O O O O O O Si O O O O Hf Hf O O O O O O O O Hf Hf O O Hf O O O Hf O O O O Hf Hf O O O O Hf O Hf O O O Hf O Hf Hf O O O O O Hf Hf Hf O O O Hf Hf O O Hf O Hf O O O Hf O Hf O O O O Hf O Hf O O O O O O O Ti O O P P P O O P O O O O Ti P O P O O O O", "tags": "011011110011110001000010000011011101011110111101000011001110011110001010212112212221211212111111112222111222212212111221122122111222221121122211111111111111111111111111111", "positions_angstrom": [[9.99, 1.163, 5.298], [6.711, 1.194, 10.6], [3.769, 7.088, 13.274], [6.334, 0.602, 7.088], [10.176, 8.17, 9.249], [7.944, 5.287, 12.333], [8.33, 3.85, 11.729], [0.527, 9.312, 11.327], [8.33, 4.993, 7.79], [7.31, 4.896, 9.054], [0.123, 1.618, 9.137], [4.241, 8.436, 9.804], [8.382, 9.628, 10.524], [0.856, 2.59, 10.17], [10.016, 8.405, 7.678], [2.273, 7.023, 6.908], [2.165, 5.665, 6.01], [7.627, 6.622, 11.499], [5.89, 4.426, 8.374], [10.462, 2.546, 6.087], [2.137, 4.033, 8.079], [7.879, 7.685, 5.864], [3.804, 4.003, 11.454], [8.198, 4.75, 6.174], [9.816, 9.944, 7.178], [5.176, 10.099, 6.536], [4.969, 8.501, 6.758], [7.59, 0.715, 6.069], [6.085, 1.966, 11.83], [7.214, 6.27, 9.94], [8.616, 7.689, 7.302], [4.813, 2.781, 11.251], [0.878, 3.808, 11.204], [9.663, 8.663, 10.698], [2.608, 6.528, 8.433], [7.939, 3.841, 10.134], [9.007, 10.452, 5.852], [2.293, 3.731, 12.05], [3.602, 4.64, 10.002], [7.814, 0.427, 9.777], [2.738, 0.323, 11.449], [3.49, 7.952, 6.313], [4.803, 6.631, 12.102], [9.004, 7.474, 11.572], [9.098, 1.362, 9.57], [5.275, 0.886, 12.718], [8.546, 9.016, 5.101], [9.944, 3.733, 11.97], [6.987, 0.029, 8.453], [0.841, 7.789, 6.957], [8.214, 6.169, 5.331], [1.482, 3.083, 5.726], [4.261, 7.055, 10.642], [4.168, 10.373, 12.112], [6.249, 7.796, 6.02], [5.566, 3.624, 6.975], [2.31, 5.15, 9.219], [6.308, 7.232, 12.239], [1.057, 0.302, 9.242], [2.477, 4.132, 6.494], [10.492, 2.224, 7.67], [7.326, 2.8, 12.477], [4.873, 9.492, 10.913], [2.699, 8.929, 9.65], [4.724, 5.035, 12.302], [5.664, 2.043, 7.288], [4.088, 3.887, 6.347], [4.992, 8.235, 8.346], [1.755, 9.984, 10.451], [6.736, 4.058, 5.927], [1.048, 5.16, 10.261], [9.41, 3.754, 5.744], [2.878, -0.078, 23.457], [8.122, 0.14, 21.305], [1.466, 5.179, 23.942], [1.323, 2.066, 21.772], [-0.526, 7.097, 20.546], [8.086, 1.68, 25.422], [8.088, 8.676, 25.423], [1.148, 5.034, 21.797], [0.35, -0.071, 23.657], [5.602, 3.43, 23.657], [0.029, 8.68, 25.469], [5.679, 8.456, 19.984], [9.382, -0.072, 25.049], [6.747, 4.926, 18.642], [7.503, 2.381, 18.836], [1.467, 8.679, 23.942], [7.139, 6.788, 16.963], [8.087, 5.18, 25.424], [0.369, 3.413, 19.872], [-0.358, 3.509, 21.728], [9.961, 10.09, 20.682], [4.633, 6.654, 19.772], [4.016, 5.137, 22.061], [3.406, 3.731, 17.29], [3.205, 6.748, 21.313], [6.988, 3.457, 20.59], [8.13, 6.923, 23.464], [2.836, 8.677, 25.415], [8.13, -0.076, 23.466], [0.028, 1.68, 25.47], [0.552, 5.388, 19.501], [1.833, 8.566, 21.813], [4.436, 4.909, 18.699], [5.602, -0.069, 23.656], [2.877, 3.426, 23.459], [0.349, 3.429, 23.654], [4.13, 6.929, 25.044], [9.516, 9.694, 15.838], [6.718, 8.68, 23.95], [1.465, 1.68, 23.941], [7.242, 8.654, 21.568], [5.276, 1.679, 25.47], [0.665, 8.887, 18.036], [4.417, 8.385, 21.602], [8.911, 4.768, 20.766], [4.129, -0.072, 25.042], [9.382, 3.428, 25.048], [0.774, 8.648, 20.074], [4.902, -0.294, 19.939], [0.352, 6.928, 23.656], [5.603, 6.93, 23.658], [3.265, 3.454, 21.386], [4.13, 3.429, 25.043], [5.277, 5.178, 25.471], [6.814, 5.223, 21.797], [0.55, 1.36, 19.842], [5.09, 3.56, 20.094], [6.717, 1.68, 23.948], [2.835, 1.677, 25.412], [2.837, 5.18, 25.414], [0.03, 5.178, 25.468], [9.382, 6.928, 25.048], [9.228, 1.881, 21.07], [8.201, 6.672, 21.358], [2.879, 6.925, 23.457], [3.984, 1.648, 21.68], [6.854, 1.76, 21.747], [8.127, 3.427, 23.466], [6.717, 5.18, 23.95], [5.276, 8.681, 25.47], [3.487, -0.185, 21.314], [2.738, 4.629, 19.748], [9.151, 5.782, 18.176], [9.631, 1.085, 18.39], [1.871, 6.949, 19.675], [5.52, 8.451, 17.904], [1.402, 0.445, 16.018], [7.749, 0.756, 16.867], [3.664, 8.266, 14.574], [7.444, 7.141, 19.443], [1.743, 2.132, 18.276], [0.82, 1.642, 15.207], [5.61, 7.376, 16.854], [7.694, 6.089, 18.293], [3.756, 9.68, 13.543], [4.71, 6.175, 17.067], [8.109, 1.063, 18.374], [-0.736, 1.685, 15.659], [1.443, 2.926, 15.901], [2.089, 8.236, 15.497], [5.363, 7.972, 15.482], [0.788, 9.242, 16.344], [1.932, 3.345, 17.373], [1.001, 1.631, 13.766], [8.693, 0.48, 15.551], [1.078, 4.584, 17.667], [7.862, 0.486, 14.368], [7.576, -0.067, 19.285], [1.999, -0.071, 19.963]]}, "notes_on_the_results": {"note": "This is one small cell. Its step scatters from cell to cell by 0.6 to 1.2 V, depending on the layer, so only the mean of many is a prediction. A state's shares are as the DFT code divides it among the atoms, and another division would give other shares. In 32 of the 112 cells in the mean, cutting 3 bonds or fewer would part the two films. The other 80 have a mean shift of −0.44 ± 0.11 V."}, "run_times": ["melt and quench of 2 cells with the learned potential PET-MAD, 64 runs (171 atoms): 2,286 to 6,537 s each on 4 vCPUs (AMD EPYC, Intel Xeon).", "r²SCAN relaxation, 127 runs (171 atoms): 95 to 1,172 s each on 16 vCPUs (AMD EPYC, Intel Xeon).", "HSE06 single point, 3 runs (171 atoms): 509 to 821 s each on 16 vCPUs (AMD EPYC, Intel Xeon)."]}